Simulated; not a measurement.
{"formula": "Pd2SnP", "space_group": "Pnma", "property": "optical response and colour of a metal", "method": {"name": "r²SCAN", "program": "dft", "known_error": "In our tests on 21 metals, its reflectance near 633 nm missed the measured one by 4 percentage points in the median, but by 19 to 28 in copper, TiN and AuAl₂, and in an earlier test by 38 in VN."}, "notes": ["The spectrum is that of independent particles, without local fields or spin–orbit coupling. The free electrons' damping isn't calculated, but taken as 0.1 eV. The transitions between bands are smeared by 0.1 eV, and their lifetimes, which would smooth peaks and dips, are left out.", "A reflectance is a flat surface's at normal incidence, and the colour is that of its mirror reflection in daylight. They and ε are means over polarisations. The film is free-standing and has that mean ε, and the sunlight is AM1.5G. The sphere is far smaller than the wavelength, and a value for a range is a mean over photon energy.", "The lowest plasmon is taken as the first energy at which ε₁ rises through zero with an ε₂ under 2, or under 5 if that zero is sharp. The strongest peak of energy loss can lie far higher. Over 8 eV ε₁ often grazes zero, so the plasmon can be many eV wide, and another zero could have counted. Its energy hasn't been tested against measurement."], "values": {"unscreened_plasma_energy_of_free_electrons_eV": 4.14, "least_unscreened_plasma_energy_over_polarisations_eV": 2.78, "polarisation_of_plasmon_and_onset": "along b", "lowest_plasmon_eV": 17.35, "interband_onset_eV": null, "reflectance_percent": {"450 nm": 57, "550 nm": 61, "633 nm": 63, "650 nm": 63}, "permittivity_at_633_nm": {"ε1": -6.4, "ε2": 24}, "interband_ε2": {"0.5 eV": 77, "0.75 eV": 44, "1 eV": 34, "1.25 eV": 30, "1.5 eV": 30, "2 eV": 23, "3 eV": 11, "5 eV": 7.2}, "plasmonic_quality_−ε1/ε2_at_633_nm": 0.27, "colour_CIELAB": {"L*": 83, "a*": 0, "b*": 4, "C*": 4}, "sunlight_absorbed_by_an_opaque_piece_percent": 37, "daylight_through_a_10_nm_film_percent": 22, "width_of_hyperbolic_range_eV": 0.0, "absorption_of_a_small_sphere_in_water_um2_per_um3": {"400 to 700 nm": 16, "700 to 1350 nm": 4.4}, "mean_interband_ε2_from_800_to_2500_nm": 39}, "structure": {"cell": {"a": 13.868, "b": 3.723, "c": 5.506}, "sites": [["Pd", "4c", 0.0801, 0.25, 0.0146], ["Pd", "4c", 0.1223, 0.25, 0.5073], ["Sn", "4c", 0.2953, 0.25, 0.3026], ["P", "4c", 0.4597, 0.25, 0.792]], "relaxed_in": "r²SCAN", "starting_structure": "a calculated one from the Alexandria database"}, "ground_state": {"method": "r²SCAN", "program": "dft", "energy_above_hull_meV_per_atom": 86, "magnetic_order": "none"}, "notes_on_the_results": {"notes": ["The free electrons' plasma energy is 4.14 eV (3.7 along a, 5.5 along b and 2.8 along c). The plasmon is given for light polarised along b, where the crystal conducts best. That polarisation's ε₁ first rises through zero at 10.73 eV, but with an ε₂ of 2.5 that is too damped to count as a plasmon. With such a loss a zero counts only if its width is under a fifth of its energy, and this one's width is 3.32 eV. The lowest zero that is sharp, or has little loss, is the plasmon at 17.35 eV.", "For light polarised along b, the ε₂ of the transitions between bands is already over 1 at 0.3 eV, the lowest energy that is looked at, so no onset is given. A clear window, in which it stays under 1 just above the plasmon, is looked for only where the plasmon lies under 5 eV.", "At 633 nm, by axis, ε is −12 + 27i along a, −13 + 21i along b and 4.8 + 24i along c. Depending on the polarisation, it reflects 67% along a, 68% along b and 54% along c, a contrast of 14 points.", "The absorption of a small sphere of it in water has no strong, clear peak between 0.5 and 5 eV, but rises to 71 μm² per μm³ by 5 eV. The sphere's plasmon needs ε₁ near −3.5 and a small ε₂.", "From 1.01 eV to 2.40 eV, ε₁ is negative for one polarisation and positive for another, and that is the widest of several such stretches. But to count as hyperbolic it has to be larger in size than ε₂ in both, and no such range is 0.05 eV wide. Within that stretch it comes nearest at 1.76 eV, where ε is −6.9 + 34i along a, −11 + 24i along b and 7.1 + 23i along c."]}, "run_times": {"this_property": ["r²SCAN single point with independent-particle optics (16 atoms, 216 k-points, 108-point k-mesh for the optics, 236 bands, k·p interpolation between the k-points): 6.4 min on 4 vCPUs (Intel Xeon)."]}}